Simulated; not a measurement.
{"subject": "A step of wet etching: the Si–N bond of Si(NHSiH₃)(NH₂)₂–NHSiH₃, attacked in water by F⁻ with NH₄⁺, with 3 further water molecules", "context": "The cluster is a free molecule that stands for one site of silicon nitride, with no lattice to hold it. The etchant is met in ammonium fluoride. Clusters and etchants are crossed systematically, so this needn't be a workable etch, and one step's rate isn't a film's etch rate.", "cluster_smiles": "N[Si:1](N)(N[SiH3])[NH:2][SiH3]", "etchant_smiles": "[F-:3].[NH4+]", "numbered_atoms": "1 is the centre, 2 leaves it, and 3 or an atom like it attacks. Protons on N, O, S and halogens are free to move, so the names are of the starting forms.", "total_charge": 0, "method": {"search": "A learned potential (OrbMol-v2), with a correction for the solvent that we fitted to DFT, searched at random for the complexes, intermediates and saddles, with protons passing directly or by way of the other molecules. It kept only paths on which the named etchant breaks the named bond, though a water may bind the centre too, and which leave the cluster's other bonds whole. So an attack by another of the molecules, on another bond or on a capping group may be faster. Most of that search ran on a quicker network that we taught to copy the potential, which then refined the lowest. All structures are closed shells, so no path by way of radicals, or of the solid's own electrons and holes, was searched.", "structures_and_vibrations": "B3LYP-D4 in PySCF, in a C-PCM continuum of water with SMD's radii (but at least 2 Å for metals), then converged the lowest candidates, followed each saddle downhill to both its ends by relaxations in short steps, and gave the vibrations, by differences of its forces. Its basis is def2-SVP on H to F, and def2-TZVP on heavier atoms without the main groups' f functions, with diffuse functions on N, chalcogens and halogens. Every structure, vibration and energy here is from DFT or beyond. ", "energies": "Final energies are single points by PySCF, in the def2-TZVPD basis with density fitting, in SMD's continuum of water at 25 °C, with SMD18's radii for Br and I and at least 2 Å for each metal. Elements past Kr have def2's scalar-relativistic core potentials, and there is no other relativity, no spin–orbit coupling and no counterpoise correction. The second continuum is C-PCM, with 1.2 times the van der Waals radii (1.32 Å for H, and at least 2.4 Å for metals) and no surface tensions. The values in a vacuum are on the same structures. There most ions with two or more negative charges don't bind their last electrons, which only the basis holds in. CCSD(T) is a composite estimate of its basis limit in a vacuum, with ωB97M-V's solvation energy added: Hartree–Fock in quadruple zeta, MP2's correlation extrapolated from triple and quadruple zeta (both by PySCF), and Psi4's DLPNO-CCSD(T) less its local MP2 in triple zeta, with its normal cut-offs, but for a tight one on pairs and looser ones on triples. The bases are jun-cc-pV(n+d)Z for H, B to F and Al to Cl, cc-pwCVnZ for the d block, and aug-cc-pwCVnZ less its highest diffuse shell for the heavier p block, with core potentials from Cu on. The d block's outer cores and the heavier p block's d shells are correlated, and other cores are frozen. On 14 small reactions of ours, the local approximation was 0.014 eV (0.6% of their mean size) from canonical CCSD(T) on average, and at most 0.04 eV (3%), and bound every complex a little too weakly.", "charges_and_bond_orders": "Charges, Wiberg's bond orders (both in intrinsic atomic orbitals) and frontier levels are ωB97M-V's in SMD. Atoms are numbered by their lines in that point's own structure, and angles are in degrees.", "free_energies": "A free energy adds to each method's energy the zero-point and thermal terms of a rigid rotor and harmonic oscillator, with Grimme's free-rotor entropy for soft modes, at 1 mol/L. Each state is the lowest arrangement that was found for it, with no symmetry number or entropy of conformers, so values are for one bond. Changes of conformer and of hydrogen bonds, the moves of protons away from an intermediate's centre or within the reactants' and products' complexes, and a metal's uptake of water are all taken to be fast.", "barriers_and_rates": "The barrier is the largest rise in free energy along the path, from the separate reactants, their complex, or any intermediate that is reached before that rise's top. B3LYP-D4, with estimated thermal terms, judges which minima off the path are so reached. But where such a minimum seemed deep enough to raise the barrier, and its way in lay within about 30 kJ/mol of that top, ωB97M-V at 25 °C settles it for all methods. Every method's barrier is along the path that is lowest by ωB97M-V, which needn't be its own lowest. Rates are Eyring's, with no tunnelling or recrossing. The continuum is that of pure water at 25 °C at every temperature, which is a rough stand-in for a hot or concentrated bath, and its own entropy is counted in the energy. Bringing molecules together costs a gas's entropy here, so a barrier from the separate reactants probably grows too fast with temperature, by roughly 15 kJ/mol in 100 K, and these rates give no reliable activation energy."}, "known_errors": "These calculations missed their check against measurements, in every method. On 31 measured rates of molecules in water, ωB97M-V's barriers are 13 kJ/mol (17%) off on average, which is over a hundredfold in rate. It orders 49 of 53 clearly different pairs of molecules' rates rightly, but its differences are about as far off as the measured ones are large. Against 19 etch rates of Si, Ge and their compounds, each taken as one site's barrier, it's 27 kJ/mol (30%) off, and orders only 16 of 21 clear pairs rightly, so it doesn't predict selectivities. Its 22 activation energies are 30 kJ/mol (51%) too low on average. No molecule tested an oxidation, fluoride's attack on Si, or any bond of Si or Ge but Si–O, and nothing tested HfO₂, ZrO₂, a low-k film or any III–V compound but AlN. For Si–N bonds, ωB97M-V's barriers are 38 kJ/mol (40%) too low on average against six etch rates of silicon nitride, and they wrongly make it faster than silica in dilute HF. In our own tests, three new searches in place of the one, with an earlier and less thorough way of following them up, moved 102 barriers by 4 kJ/mol (6%) on average, 13 of them by over 10, and by at most 26. Converging and vibrating the structures again in a triple-zeta basis on every atom moved 21 smaller cases' barriers by 1.2 kJ/mol (1.4%) on average, and by at most 4. The forces leave out the grid's response. Adding it, on a finer grid, moved 34 structures' free energies by 0.3 kJ/mol on average (0.4% of a typical barrier), and by at most 3.", "separate_reactants": {"about": "The zero of every level is the cluster alone at 1 mol/L, and the etchant together with its waters at 1 mol/L, each in the continuum. That leaves out the coming together of F⁻ and NH₄⁺ from a dilute bath, whose free energy is −6 kJ/mol by ωB97M-V at 1 mol/L, from three waters round each. The etchant's waters are arranged as in a further search, for forms with fewer hydrogen bonds, whose softer vibrations lower the free energy. ", "cluster": {"centre": "Si2", "centre's_charge": 1.74, "centre's_neighbours": [{"atoms": "Si2–N6", "group": "NH(Si), which leaves", "length_ang": 1.727, "bond_order": 0.76, "charge": -1.2, "hydrogen_bonds_accepted": 0}, {"atoms": "Si2–N1", "group": "NH₂", "length_ang": 1.717, "bond_order": 0.82, "charge": -1.05, "hydrogen_bonds_accepted": 0, "angle_from_the_leaving_atom": 105}, {"atoms": "Si2–N3", "group": "NH₂", "length_ang": 1.723, "bond_order": 0.78, "charge": -1.05, "hydrogen_bonds_accepted": 0, "angle_from_the_leaving_atom": 103}, {"atoms": "Si2–N4", "group": "NH(Si)", "length_ang": 1.727, "bond_order": 0.76, "charge": -1.2, "hydrogen_bonds_accepted": 0, "angle_from_the_leaving_atom": 118}], "highest_filled_eV": -9.36, "lowest_empty_eV": 0.837}, "etchant_with_its_waters": {"molecules": "F⁻ + NH₄⁺ + 3 H₂O", "highest_filled_eV": -11.274, "imaginary_modes_counted_as_real_per_cm": ["50i", "33i", "23i", "15i"]}}, "mechanism": "associative: the centre takes a new group, and the bond breaks afterwards", "lowest_path_found": [{"point": "the reactants' complex", "molecules": "Si₃H₁₂N₄ + F⁻ + NH₄⁺ + 3 H₂O", "free_energy_at_25_C_kJ_per_mol": {"ωB97M-V": 34.2, "PBE0-D3(BJ)": 22.6, "r²SCAN-D4": 24.8, "LC-ωPBE-D3(BJ)": 32.5, "ωB97M-V in C-PCM": 33.5}, "energy_without_thermal_terms_by_ωB97M-V_kJ_per_mol": -45.2, "centre": "Si2", "centre's_charge": 1.75, "centre's_neighbours": [{"atoms": "Si2–N6", "group": "NH(Si), which leaves", "length_ang": 1.728, "bond_order": 0.75, "charge": -1.19, "hydrogen_bonds_accepted": 0}, {"atoms": "Si2–N1", "group": "NH₂", "length_ang": 1.738, "bond_order": 0.75, "charge": -1.02, "hydrogen_bonds_accepted": 1, "angle_from_the_leaving_atom": 109}, {"atoms": "Si2–N3", "group": "NH₂", "length_ang": 1.733, "bond_order": 0.78, "charge": -1.01, "hydrogen_bonds_accepted": 1, "angle_from_the_leaving_atom": 117}, {"atoms": "Si2–N4", "group": "NH(Si)", "length_ang": 1.709, "bond_order": 0.8, "charge": -1.19, "hydrogen_bonds_accepted": 0, "angle_from_the_leaving_atom": 106}]}, {"point": "saddle 1", "what": "Between the two ends of its descents, Si2–F8 forms.", "unstable_mode_per_cm": "124i", "that_mode_mostly_changes": ["Si2–F8"], "free_energy_at_25_C_kJ_per_mol": {"ωB97M-V": 60.1, "PBE0-D3(BJ)": 57.4, "r²SCAN-D4": 54.1, "LC-ωPBE-D3(BJ)": 61.9, "ωB97M-V in C-PCM": 61.5}, "energy_without_thermal_terms_by_ωB97M-V_kJ_per_mol": -25.7, "centre": "Si2", "centre's_charge": 1.72, "centre's_neighbours": [{"atoms": "Si2–N6", "group": "NH(Si), which leaves", "length_ang": 1.731, "bond_order": 0.75, "charge": -1.18, "hydrogen_bonds_accepted": 0}, {"atoms": "Si2–N1", "group": "NH₂", "length_ang": 1.754, "bond_order": 0.74, "charge": -1.0, "hydrogen_bonds_accepted": 1, "angle_from_the_leaving_atom": 115}, {"atoms": "Si2–N3", "group": "NH₂", "length_ang": 1.751, "bond_order": 0.75, "charge": -0.99, "hydrogen_bonds_accepted": 1, "angle_from_the_leaving_atom": 117}, {"atoms": "Si2–N4", "group": "NH(Si)", "length_ang": 1.774, "bond_order": 0.68, "charge": -1.19, "hydrogen_bonds_accepted": 0, "angle_from_the_leaving_atom": 99}, {"atoms": "Si2–F8", "group": "F", "length_ang": 2.229, "bond_order": 0.2, "charge": -0.67, "hydrogen_bonds_accepted": 2, "angle_from_the_leaving_atom": 81}]}, {"point": "intermediate 1", "what": "an adduct", "molecules": "Si₃H₁₂N₄F⁻ + NH₄⁺ + 3 H₂O", "free_energy_at_25_C_kJ_per_mol": {"ωB97M-V": 49.4, "PBE0-D3(BJ)": 46.5, "r²SCAN-D4": 39.0, "LC-ωPBE-D3(BJ)": 55.0, "ωB97M-V in C-PCM": 44.0}, "energy_without_thermal_terms_by_ωB97M-V_kJ_per_mol": -41.3, "centre": "Si2", "centre's_charge": 1.73, "centre's_neighbours": [{"atoms": "Si2–N6", "group": "NH(Si), which leaves", "length_ang": 1.751, "bond_order": 0.73, "charge": -1.17, "hydrogen_bonds_accepted": 0}, {"atoms": "Si2–N1", "group": "NH₂", "length_ang": 1.833, "bond_order": 0.62, "charge": -0.98, "hydrogen_bonds_accepted": 1, "angle_from_the_leaving_atom": 93}, {"atoms": "Si2–N3", "group": "NH₂", "length_ang": 1.77, "bond_order": 0.71, "charge": -0.99, "hydrogen_bonds_accepted": 1, "angle_from_the_leaving_atom": 120}, {"atoms": "Si2–N4", "group": "NH(Si)", "length_ang": 1.755, "bond_order": 0.73, "charge": -1.18, "hydrogen_bonds_accepted": 0, "angle_from_the_leaving_atom": 119}, {"atoms": "Si2–F8", "group": "F", "length_ang": 1.884, "bond_order": 0.34, "charge": -0.62, "hydrogen_bonds_accepted": 1, "angle_from_the_leaving_atom": 85}]}, {"point": "saddle 2", "what": "Between the two ends of its descents, H25 moves from N9 to N6.", "unstable_mode_per_cm": "1134i", "that_mode_mostly_changes": ["N6–H25", "N9–H25"], "free_energy_at_25_C_kJ_per_mol": {"ωB97M-V": 56.4, "PBE0-D3(BJ)": 47.3, "r²SCAN-D4": 41.2, "LC-ωPBE-D3(BJ)": 55.3, "ωB97M-V in C-PCM": 58.8}, "energy_without_thermal_terms_by_ωB97M-V_kJ_per_mol": -23.3, "centre": "Si2", "centre's_charge": 1.73, "centre's_neighbours": [{"atoms": "Si2–N6", "group": "NH(Si), which leaves", "length_ang": 1.929, "bond_order": 0.5, "charge": -1.06, "hydrogen_bonds_accepted": 1}, {"atoms": "Si2–N1", "group": "NH₂", "length_ang": 1.761, "bond_order": 0.73, "charge": -0.99, "hydrogen_bonds_accepted": 1, "angle_from_the_leaving_atom": 91}, {"atoms": "Si2–N3", "group": "NH₂", "length_ang": 1.76, "bond_order": 0.73, "charge": -0.99, "hydrogen_bonds_accepted": 1, "angle_from_the_leaving_atom": 93}, {"atoms": "Si2–N4", "group": "NH(Si)", "length_ang": 1.745, "bond_order": 0.74, "charge": -1.17, "hydrogen_bonds_accepted": 0, "angle_from_the_leaving_atom": 91}, {"atoms": "Si2–F8", "group": "F", "length_ang": 1.789, "bond_order": 0.41, "charge": -0.63, "hydrogen_bonds_accepted": 1, "angle_from_the_leaving_atom": 178}], "other_changing_bonds": [{"atoms": "N6–H25", "length_ang": 1.327, "bond_order": 0.41}, {"atoms": "N9–H25", "length_ang": 1.288, "bond_order": 0.45}]}, {"point": "intermediate 2", "what": "an adduct", "molecules": "Si₃H₁₃N₄F + NH₃ + 3 H₂O", "free_energy_at_25_C_kJ_per_mol": {"ωB97M-V": 35.8, "PBE0-D3(BJ)": 34.3, "r²SCAN-D4": 32.0, "LC-ωPBE-D3(BJ)": 39.1, "ωB97M-V in C-PCM": 37.4}, "energy_without_thermal_terms_by_ωB97M-V_kJ_per_mol": -48.6, "centre": "Si2", "centre's_charge": 1.76, "centre's_neighbours": [{"atoms": "Si2–N6", "group": "NH₂(Si), which leaves", "length_ang": 2.055, "bond_order": 0.39, "charge": -0.95, "hydrogen_bonds_accepted": 0}, {"atoms": "Si2–N1", "group": "NH₂", "length_ang": 1.75, "bond_order": 0.75, "charge": -1.0, "hydrogen_bonds_accepted": 1, "angle_from_the_leaving_atom": 89}, {"atoms": "Si2–N3", "group": "NH₂", "length_ang": 1.757, "bond_order": 0.73, "charge": -0.99, "hydrogen_bonds_accepted": 1, "angle_from_the_leaving_atom": 88}, {"atoms": "Si2–N4", "group": "NH(Si)", "length_ang": 1.74, "bond_order": 0.75, "charge": -1.18, "hydrogen_bonds_accepted": 0, "angle_from_the_leaving_atom": 89}, {"atoms": "Si2–F8", "group": "F", "length_ang": 1.723, "bond_order": 0.47, "charge": -0.64, "hydrogen_bonds_accepted": 0, "angle_from_the_leaving_atom": 179}]}, {"point": "saddle 3", "what": "Between the two ends of its descents, Si2–N6 breaks.", "unstable_mode_per_cm": "132i", "that_mode_mostly_changes": ["Si2–N6"], "free_energy_at_25_C_kJ_per_mol": {"ωB97M-V": 45.3, "PBE0-D3(BJ)": 46.0, "r²SCAN-D4": 44.8, "LC-ωPBE-D3(BJ)": 54.0, "ωB97M-V in C-PCM": 41.4}, "energy_without_thermal_terms_by_ωB97M-V_kJ_per_mol": -31.8, "centre": "Si2", "centre's_charge": 1.81, "centre's_neighbours": [{"atoms": "Si2–N6", "group": "NH₂(Si), which leaves", "length_ang": 2.473, "bond_order": 0.19, "charge": -0.99, "hydrogen_bonds_accepted": 0}, {"atoms": "Si2–N1", "group": "NH₂", "length_ang": 1.732, "bond_order": 0.78, "charge": -1.0, "hydrogen_bonds_accepted": 1, "angle_from_the_leaving_atom": 80}, {"atoms": "Si2–N3", "group": "NH₂", "length_ang": 1.731, "bond_order": 0.79, "charge": -1.0, "hydrogen_bonds_accepted": 1, "angle_from_the_leaving_atom": 81}, {"atoms": "Si2–N4", "group": "NH(Si)", "length_ang": 1.725, "bond_order": 0.75, "charge": -1.19, "hydrogen_bonds_accepted": 0, "angle_from_the_leaving_atom": 86}, {"atoms": "Si2–F8", "group": "F", "length_ang": 1.674, "bond_order": 0.54, "charge": -0.63, "hydrogen_bonds_accepted": 0, "angle_from_the_leaving_atom": 172}]}, {"point": "the products' complex", "molecules": "Si₂H₁₀N₃OF + SiH₅N + NH₃ + 2 H₂O", "free_energy_at_25_C_kJ_per_mol": {"ωB97M-V": -29.3, "PBE0-D3(BJ)": -27.6, "r²SCAN-D4": -34.8, "LC-ωPBE-D3(BJ)": -23.3, "ωB97M-V in C-PCM": -32.5}, "energy_without_thermal_terms_by_ωB97M-V_kJ_per_mol": -109.7, "centre": "Si2", "centre's_charge": 1.8, "centre's_neighbours": [{"atoms": "Si2–N6", "group": "NH₂(Si), which leaves", "length_ang": 3.912, "bond_order": 0, "charge": -1.01, "hydrogen_bonds_accepted": 1}, {"atoms": "Si2–N1", "group": "NH₂", "length_ang": 1.752, "bond_order": 0.74, "charge": -1.01, "hydrogen_bonds_accepted": 1}, {"atoms": "Si2–N3", "group": "NH₃", "length_ang": 1.989, "bond_order": 0.42, "charge": -0.77, "hydrogen_bonds_accepted": 0}, {"atoms": "Si2–N4", "group": "NH(Si)", "length_ang": 1.739, "bond_order": 0.73, "charge": -1.19, "hydrogen_bonds_accepted": 0}, {"atoms": "Si2–F8", "group": "F", "length_ang": 1.728, "bond_order": 0.47, "charge": -0.64, "hydrogen_bonds_accepted": 0}, {"atoms": "Si2–O12", "group": "OH", "length_ang": 1.67, "bond_order": 0.72, "charge": -0.93, "hydrogen_bonds_accepted": 1}]}], "barrier": {"at_25_C_kJ_per_mol": {"ωB97M-V": 60.1, "PBE0-D3(BJ)": 57.4, "r²SCAN-D4": 54.1, "LC-ωPBE-D3(BJ)": 61.9, "ωB97M-V in C-PCM": 65.5}, "range_over_the_methods_kJ_per_mol": 11.4, "that_range_as_percent_of_ωB97M-V's_barrier": 19, "by_ωB97M-V_it_runs": "from the separate reactants to saddle 1", "its_parts_by_ωB97M-V_kJ_per_mol": {"energy_in_a_vacuum": -71.9, "the_continuum": 46.2, "zero_point_energy": 17.6, "thermal_enthalpy": -8.3, "minus_T_times_entropy": 76.4}, "the_same_rise_by_the_structures'_B3LYP-D4_kJ_per_mol": 70.1}, "rates": [{"celsius": 25, "barrier_by_ωB97M-V_kJ_per_mol": 60.1, "log10_of_the_rate_per_second_with_1_mol_per_L_of_etchant_with_its_parts_together": {"ωB97M-V": 2.3, "PBE0-D3(BJ)": 2.7, "r²SCAN-D4": 3.3, "LC-ωPBE-D3(BJ)": 1.9, "ωB97M-V in C-PCM": 1.3}}, {"celsius": 80, "barrier_by_ωB97M-V_kJ_per_mol": 73.2, "log10_of_the_rate_per_second_with_1_mol_per_L_of_etchant_with_its_parts_together": {"ωB97M-V": 2.0, "PBE0-D3(BJ)": 2.4, "r²SCAN-D4": 2.9, "LC-ωPBE-D3(BJ)": 1.8, "ωB97M-V in C-PCM": 1.8}}], "other_minima": [{"point": "intermediate 3", "what": "an adduct", "molecules": "Si₃H₁₃N₄F + NH₃ + 3 H₂O", "free_energy_at_25_C_kJ_per_mol": {"ωB97M-V": -1.1, "PBE0-D3(BJ)": -1.8, "r²SCAN-D4": -5.4, "LC-ωPBE-D3(BJ)": 4.7, "ωB97M-V in C-PCM": -6.7}, "energy_without_thermal_terms_by_ωB97M-V_kJ_per_mol": -86.6, "centre": "Si2", "centre's_charge": 1.76, "centre's_neighbours": [{"atoms": "Si2–N6", "group": "NH(Si), which leaves", "length_ang": 1.742, "bond_order": 0.74, "charge": -1.18, "hydrogen_bonds_accepted": 0}, {"atoms": "Si2–N1", "group": "NH₃", "length_ang": 1.989, "bond_order": 0.43, "charge": -0.78, "hydrogen_bonds_accepted": 0, "angle_from_the_leaving_atom": 90}, {"atoms": "Si2–N3", "group": "NH₂", "length_ang": 1.758, "bond_order": 0.73, "charge": -1.0, "hydrogen_bonds_accepted": 1, "angle_from_the_leaving_atom": 118}, {"atoms": "Si2–N4", "group": "NH(Si)", "length_ang": 1.743, "bond_order": 0.75, "charge": -1.18, "hydrogen_bonds_accepted": 0, "angle_from_the_leaving_atom": 121}, {"atoms": "Si2–F8", "group": "F", "length_ang": 1.741, "bond_order": 0.44, "charge": -0.63, "hydrogen_bonds_accepted": 0, "angle_from_the_leaving_atom": 90}]}], "ways_into_side_wells": [{"from": "intermediate 1", "to": "intermediate 3", "point": "saddle 4", "what": "Between the two ends of its descents, H13 moves from N9 to N1.", "unstable_mode_per_cm": "383i", "that_mode_mostly_changes": ["N1–H13", "N9–H13"], "free_energy_at_25_C_kJ_per_mol": {"ωB97M-V": 43.5, "PBE0-D3(BJ)": 37.8, "r²SCAN-D4": 30.4, "LC-ωPBE-D3(BJ)": 45.3, "ωB97M-V in C-PCM": 43.2}, "energy_without_thermal_terms_by_ωB97M-V_kJ_per_mol": -40.8, "note": "By ωB97M-V, with the thermal terms, it lies under a neighbouring minimum, and so is no barrier from that side.", "centre": "Si2", "centre's_charge": 1.72, "centre's_neighbours": [{"atoms": "Si2–N6", "group": "NH(Si), which leaves", "length_ang": 1.775, "bond_order": 0.69, "charge": -1.16, "hydrogen_bonds_accepted": 1}, {"atoms": "Si2–N1", "group": "NH₂", "length_ang": 1.86, "bond_order": 0.58, "charge": -0.94, "hydrogen_bonds_accepted": 1, "angle_from_the_leaving_atom": 96}, {"atoms": "Si2–N3", "group": "NH₂", "length_ang": 1.763, "bond_order": 0.73, "charge": -0.99, "hydrogen_bonds_accepted": 1, "angle_from_the_leaving_atom": 120}, {"atoms": "Si2–N4", "group": "NH(Si)", "length_ang": 1.748, "bond_order": 0.74, "charge": -1.17, "hydrogen_bonds_accepted": 0, "angle_from_the_leaving_atom": 120}, {"atoms": "Si2–F8", "group": "F", "length_ang": 1.828, "bond_order": 0.38, "charge": -0.62, "hydrogen_bonds_accepted": 1, "angle_from_the_leaving_atom": 86}], "other_changing_bonds": [{"atoms": "N1–H13", "length_ang": 1.465, "bond_order": 0.31}, {"atoms": "N9–H13", "length_ang": 1.181, "bond_order": 0.56}]}], "net_reaction": {"about": "That bond's reaction with the neutral reagent, between separate molecules in the continuum with no explicit water, each at 1 mol/L but for water, which is pure. Against eight measured equilibria, ωB97M-V's net reactions are 28 kJ/mol (109%) too favourable for the four in which HF replaces a borate's OH, and 6 (47%) off on average for the rest. Against the NBS tables (Wagman et al., J. Phys. Chem. Ref. Data 11, Suppl. 2, 1982), ωB97M-V in SMD hydrates a lone HF 14 kJ/mol (43%) too weakly, and a water 4 kJ/mol (16%) too strongly, which by itself makes the side with HF too high.", "smiles": "F + N[Si](N)(N[SiH3])N[SiH3] >> N[SiH3] + N[Si](N)(F)N[SiH3]", "free_energy_at_25_C_kJ_per_mol": {"ωB97M-V": -82.1, "PBE0-D3(BJ)": -77.0, "r²SCAN-D4": -86.6, "LC-ωPBE-D3(BJ)": -76.7, "CCSD(T)": -80.0, "ωB97M-V in C-PCM": -83.5}, "energy_without_thermal_terms_by_ωB97M-V_kJ_per_mol": -72.4}, "other_saddles_or_held_points": {"about": "These are the structures' own B3LYP-D4 energies, with no thermal terms, above the reactants' complex. None is on the paths above.", "list": [{"between": ["the reactants' complex", "intermediate 3"], "is_a_saddle": true, "energy_kJ_per_mol": 43.0, "changing_bonds_ang": ["Si–F 2.37"]}, {"between": ["intermediate 3", "an adduct"], "is_a_saddle": true, "energy_kJ_per_mol": 49.2, "changing_bonds_ang": ["N–H 1.09", "O–H 1.60", "O–H 1.24", "O–H 1.18"]}, {"between": ["intermediate 2", "an adduct"], "is_a_saddle": true, "energy_kJ_per_mol": 59.4, "changing_bonds_ang": ["N–H 1.26", "O–H 1.26"]}]}, "starts_in_the_search": 10065, "series": ["Si(NH₂)–NHSiH₃, with NH₂ or NHSiH₃ on the centre, in which what changes is the number of NHSiH₃ groups on the centre", "Si(NHSiH₃)(NH₂)₂–NHSiH₃ with each etchant"], "structures_ang": {"the separate cluster": ["N -2.078 -1.458 -0.126", "Si -0.740 -0.382 -0.084", "N -0.831 1.268 -0.572", "N 0.408 -1.050 -1.188", "Si 1.712 -0.251 -1.990", "N -0.308 -0.267 1.584", "Si 0.581 0.983 2.375", "H -2.837 -1.350 0.543", "H -2.434 -1.792 -1.020", "H -0.946 1.498 -1.558", "H -1.343 1.936 0.000", "H 0.391 -2.064 -1.290", "H 2.580 0.507 -1.050", "H 2.537 -1.284 -2.667", "H 1.243 0.717 -3.017", "H -0.499 -1.092 2.153", "H 1.868 1.288 1.695", "H -0.177 2.261 2.452", "H 0.874 0.532 3.760"], "the reactants' complex": ["N 0.871 0.214 1.875", "Si -0.038 -0.869 0.866", "N -1.690 -0.587 1.308", "N 0.133 -0.518 -0.798", "Si 1.200 -1.292 -1.912", "N 0.568 -2.473 1.086", "Si 1.797 -3.025 2.167", "F -1.380 1.620 -2.157", "N 0.146 2.860 0.892", "O -2.433 -0.489 -3.279", "O -2.471 1.955 0.215", "O 0.836 2.921 -1.879", "H 0.661 0.212 2.875", "H 1.886 0.208 1.759", "H -1.892 -0.563 2.309", "H -2.377 -1.200 0.864", "H -0.408 0.264 -1.190", "H 0.771 -2.671 -2.273", "H 1.233 -0.479 -3.153", "H 2.584 -1.397 -1.377", "H 0.501 1.968 1.324", "H 2.006 -4.474 1.920", "H 1.436 -2.837 3.598", "H 3.081 -2.307 1.951", "H -0.884 2.749 0.774", "H 0.366 3.666 1.482", "H 0.560 2.972 -0.059", "H 0.109 -3.209 0.546", "H -2.301 -1.192 -2.625", "H -2.029 0.318 -2.859", "H -2.133 1.851 -0.714", "H -2.265 1.082 0.634", "H 1.558 2.319 -2.112", "H -0.002 2.404 -2.059"], "saddle 1": ["N -1.624 -0.318 -1.467", "Si -0.014 -0.252 -0.774", "N 1.161 -1.499 -1.129", "N 0.671 1.065 -1.744", "Si 2.270 1.320 -2.316", "N 0.082 0.485 0.790", "Si 0.629 2.084 1.107", "F -0.866 -1.905 0.454", "N -3.243 1.015 0.412", "O 0.999 -2.673 2.211", "O -2.796 -1.231 2.052", "O 3.167 -1.420 0.798", "H -2.103 -1.212 -1.361", "H -1.681 -0.026 -2.443", "H 0.874 -2.442 -0.872", "H 1.497 -1.519 -2.092", "H 0.000 1.763 -2.065", "H 2.635 0.459 -3.480", "H 3.281 1.037 -1.266", "H 2.411 2.734 -2.752", "H -0.236 -0.051 1.592", "H 2.057 2.328 0.772", "H 0.477 2.306 2.572", "H -0.165 3.138 0.418", "H -2.656 0.640 -0.399", "H -2.879 1.916 0.734", "H -4.221 1.130 0.127", "H -3.173 0.304 1.176", "H 1.805 -2.256 1.843", "H 0.291 -2.411 1.573", "H -2.039 -1.525 1.469", "H -2.408 -1.113 2.932", "H 2.505 -1.369 0.049", "H 3.289 -0.501 1.081"], "intermediate 1": ["N -2.325 0.068 -0.676", "Si -0.751 -0.764 -0.239", "N 0.041 -0.297 -1.752", "N -1.367 -2.400 -0.089", "Si -0.479 -3.835 0.232", "N -0.521 0.205 1.202", "Si 0.619 -0.021 2.464", "F 0.906 -1.537 0.217", "N 0.465 3.331 0.222", "O 1.997 1.566 -1.246", "O 3.403 -0.701 -0.222", "O -1.973 2.709 -0.927", "H -2.132 1.692 -0.836", "H -2.743 -0.288 -1.538", "H -0.582 -0.004 -2.504", "H 0.694 -0.984 -2.126", "H -2.363 -2.522 -0.258", "H 0.580 -4.148 -0.766", "H -1.453 -4.966 0.177", "H 0.156 -3.896 1.576", "H -1.233 0.910 1.378", "H 0.240 0.921 3.559", "H 2.023 0.308 2.103", "H 0.627 -1.385 3.057", "H -3.043 -0.041 0.044", "H 0.478 3.203 1.238", "H 0.727 4.299 0.008", "H 1.144 2.669 -0.239", "H 2.652 0.956 -0.847", "H 3.738 -1.191 -0.987", "H 1.235 0.942 -1.466", "H 2.496 -1.057 -0.069", "H -0.501 3.132 -0.154", "H -2.755 3.127 -0.537"], "saddle 2": ["N 0.921 -1.904 0.740", "Si -0.238 -0.737 0.109", "N -1.973 -1.000 0.248", "N 0.359 0.619 -0.813", "Si 0.911 0.613 -2.442", "N -0.166 0.285 1.743", "Si -1.209 1.668 2.047", "F -0.263 -1.662 -1.422", "N 2.334 1.018 1.964", "O -2.479 -1.481 -3.107", "O 3.503 -1.074 0.112", "O -3.253 0.764 -1.482", "H 2.567 -1.395 0.279", "H 0.875 -2.831 0.321", "H -2.337 -1.818 -0.239", "H -2.383 -0.970 1.180", "H 0.535 1.493 -0.325", "H 1.989 -0.380 -2.707", "H 1.488 1.962 -2.704", "H -0.150 0.390 -3.457", "H -0.266 -0.364 2.533", "H -1.127 2.594 0.894", "H -0.738 2.374 3.266", "H -2.622 1.267 2.258", "H 1.098 0.672 1.867", "H 2.906 0.431 1.339", "H 2.679 0.905 2.921", "H 2.468 1.997 1.697", "H -1.664 -1.627 -2.587", "H -2.852 -0.673 -2.695", "H 3.512 -0.822 -0.823", "H 0.996 -2.007 1.751", "H -2.786 0.211 -0.790", "H -2.634 1.484 -1.676"], "intermediate 2": ["N -1.237 -0.791 -1.987", "Si -0.739 0.177 -0.616", "N -0.561 -0.596 0.952", "N -0.309 1.850 -0.823", "Si -1.366 3.199 -0.642", "N 1.210 -0.344 -1.010", "Si 1.789 -2.039 -0.922", "F -2.376 0.588 -0.274", "N 0.897 2.374 2.489", "O -1.208 -3.288 1.321", "O 2.754 1.094 0.942", "O -2.151 -3.405 -1.324", "H -2.126 -0.502 -2.393", "H -0.576 -0.952 -2.744", "H -1.247 -0.271 1.633", "H 0.357 -0.544 1.393", "H 0.659 2.093 -1.019", "H -2.495 3.206 -1.610", "H -0.556 4.424 -0.888", "H -1.956 3.321 0.718", "H 1.427 0.042 -1.937", "H 1.792 -2.430 0.501", "H 3.165 -2.090 -1.466", "H 0.894 -2.899 -1.718", "H -0.010 1.929 2.334", "H 2.088 1.557 1.544", "H 1.062 2.371 3.499", "H 1.791 0.216 -0.345", "H -0.942 -2.336 1.163", "H -0.374 -3.761 1.458", "H 3.216 0.463 1.514", "H 0.795 3.353 2.213", "H -1.813 -2.503 -1.562", "H -1.854 -3.508 -0.394"], "saddle 3": ["N -1.509 -0.043 -1.562", "Si -1.331 0.809 -0.064", "N -1.001 -0.028 1.415", "N -0.804 2.450 -0.150", "Si -1.421 3.724 -1.134", "N 1.032 0.214 -0.488", "Si 1.867 1.336 -1.546", "F -2.974 0.989 0.202", "N 1.969 -2.831 1.400", "O -1.205 -2.824 1.450", "O 2.003 -0.273 2.356", "O -0.856 -2.825 -1.336", "H -2.443 0.014 -1.968", "H -0.825 0.122 -2.297", "H -1.666 0.201 2.155", "H -0.057 0.014 1.799", "H -0.080 2.713 0.519", "H -2.241 3.116 -2.210", "H -0.312 4.507 -1.741", "H -2.277 4.687 -0.388", "H 1.477 0.147 0.438", "H 0.994 1.659 -2.698", "H 3.133 0.763 -2.077", "H 2.188 2.556 -0.775", "H 2.482 -3.555 1.907", "H 0.981 -3.098 1.408", "H 2.281 -2.876 0.427", "H 0.979 -0.742 -0.849", "H -2.109 -3.057 1.708", "H -1.187 -1.826 1.428", "H 2.070 -1.230 2.041", "H 2.917 0.038 2.435", "H -1.109 -1.873 -1.434", "H -0.965 -2.976 -0.372"], "the products' complex": ["N 1.787 2.319 -0.017", "Si 0.698 0.951 0.092", "N 0.348 1.448 1.986", "N 1.303 -0.590 0.625", "Si 1.865 -1.868 -0.385", "N -1.964 0.778 -2.770", "Si -2.552 -0.848 -2.981", "F 1.029 0.518 -1.548", "N -2.083 -1.559 0.950", "O 4.213 1.313 1.025", "O -1.175 -0.697 3.370", "O -0.940 1.149 -0.167", "H 1.624 3.133 0.573", "H 2.018 2.631 -0.959", "H 1.209 1.565 2.528", "H -0.164 2.332 2.054", "H 1.265 -0.817 1.616", "H 0.842 -2.389 -1.330", "H 3.064 -1.512 -1.187", "H 2.248 -2.992 0.514", "H -1.140 1.029 -3.321", "H -1.458 -1.779 -2.619", "H -2.998 -1.170 -4.366", "H -3.706 -1.029 -2.069", "H -1.591 -2.355 0.538", "H -3.082 -1.721 0.810", "H -1.822 -0.730 0.409", "H -0.218 0.737 2.483", "H 3.995 0.399 1.259", "H 3.363 1.671 0.645", "H -1.530 -1.101 2.516", "H -0.535 -1.342 3.708", "H -2.659 1.520 -2.882", "H -1.254 1.006 -1.098"], "intermediate 3": ["N -1.826 -0.202 -1.021", "Si -0.241 -1.290 -0.512", "N 0.592 -0.729 -1.955", "N -1.219 -2.733 -0.533", "Si -0.678 -4.331 -0.180", "N -0.065 -0.354 0.946", "Si 1.155 -0.577 2.141", "F 1.149 -2.241 -0.070", "N -0.001 3.189 2.216", "O -1.223 2.529 -1.814", "O 0.927 3.327 -0.389", "O 2.478 1.151 -1.124", "H -2.541 -0.203 -0.288", "H -1.604 0.792 -1.224", "H 0.048 -0.323 -2.715", "H 1.253 -1.396 -2.352", "H -2.206 -2.659 -0.766", "H -0.158 -4.499 1.203", "H 0.373 -4.829 -1.107", "H -1.856 -5.231 -0.323", "H -0.701 0.422 1.117", "H 0.906 0.416 3.221", "H 2.538 -0.341 1.640", "H 1.141 -1.924 2.768", "H -2.281 -0.567 -1.863", "H -0.829 2.593 2.283", "H -0.278 4.115 2.549", "H 0.673 2.823 2.893", "H -0.451 2.873 -1.287", "H 1.519 2.558 -0.567", "H -1.931 3.175 -1.676", "H 0.633 3.243 0.566", "H 2.915 0.736 -0.364", "H 1.786 0.485 -1.413"], "saddle 4": ["N -0.292 0.337 2.010", "Si 0.197 -0.050 0.258", "N -1.479 -0.362 -0.192", "N 0.880 1.540 0.013", "Si 1.385 2.241 -1.474", "N 1.264 -1.410 0.656", "Si 2.689 -1.826 -0.243", "F 0.633 -0.369 -1.488", "N -1.912 2.426 1.954", "O -0.452 -2.657 -2.592", "O -2.661 2.050 -0.887", "O -0.453 -3.655 0.073", "H -1.197 1.489 2.026", "H 0.508 0.579 2.601", "H -1.634 -0.965 -0.997", "H -2.261 2.498 0.983", "H 0.878 2.174 0.809", "H 2.578 1.608 -2.094", "H 0.321 2.286 -2.515", "H 1.754 3.656 -1.179", "H 1.383 -1.551 1.660", "H 3.551 -2.641 0.657", "H 2.398 -2.648 -1.442", "H 3.491 -0.654 -0.681", "H -0.757 -0.443 2.484", "H -1.406 3.285 2.189", "H -2.708 2.337 2.591", "H -0.024 -1.816 -2.334", "H 0.141 -2.903 0.329", "H -2.207 1.172 -0.705", "H -0.506 -3.137 -1.738", "H -2.073 2.510 -1.505", "H 0.080 -4.451 0.214", "H -2.110 -0.648 0.555"]}, "run_times": ["search by a learned potential (OrbMol-v2) plus a model of solvation (34 atoms): 753 s on 32 vCPUs (Intel Xeon).", "convergence of saddles, with the descents to their ends, by B3LYP-D4 in C-PCM water, in PySCF, 8 runs (34 atoms): 570 to 2,126 s each on 16 vCPUs (AMD EPYC, Intel Xeon).", "relaxation of the lowest candidates by B3LYP-D4 in C-PCM water, in PySCF, 5 runs (34 atoms): 480 to 882 s each on 16 vCPUs (AMD EPYC).", "vibrations by B3LYP-D4 in C-PCM water, in PySCF, 9 runs (34 atoms): 775 to 1,627 s each on 32 vCPUs (AMD EPYC, Intel Xeon).", "def2-TZVPD single points in PySCF, in four functionals in SMD water, and in ωB97M-V also in C-PCM and a vacuum, 12 runs (34 atoms): 789 to 1,277 s each on 8 vCPUs (AMD EPYC, Intel Xeon).", "search by a learned potential (OrbMol-v2) plus a model of solvation, 4 runs (14 to 19 atoms): 185 to 451 s each on 16 vCPUs (AMD EPYC).", "relaxation of the lowest candidates by B3LYP-D4 in C-PCM water, in PySCF (19 atoms): 219 s on 8 vCPUs (AMD EPYC).", "vibrations by B3LYP-D4 in C-PCM water, in PySCF, 2 runs (14 to 19 atoms): 147 to 234 s each on 16 vCPUs (AMD EPYC).", "relaxation of the lowest candidates by B3LYP-D4 in C-PCM water, in PySCF, 8 runs (2 to 15 atoms): 12 to 224 s each on 4 vCPUs (AMD EPYC, Intel Xeon).", "vibrations by B3LYP-D4 in C-PCM water, in PySCF, 3 runs (2 to 15 atoms): 7 to 250 s each on 4 vCPUs (AMD EPYC).", "search by a learned potential (OrbMol-v2) plus a model of solvation, 2 runs (2 to 7 atoms): 11 to 22 s each on 4 vCPUs (AMD EPYC).", "def2-TZVPD single points in PySCF, in four functionals in SMD water, and in ωB97M-V also in C-PCM and a vacuum, 5 runs (2 to 19 atoms): 11 to 300 s each on 4 vCPUs (AMD EPYC)."]}